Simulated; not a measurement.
{"formula": "LaIBr2", "space_group": "Cmcm", "property": "electric field gradients and quadrupole couplings", "method": {"name": "r²SCAN+rVV10", "program": "dft", "known_error": "In our tests on 74 crystals, 83 quadrupole couplings of various elements lay typically 10% from the measured ones, and within 25% four times in five, though small ones can be far off."}, "notes": ["The gradients are for atoms at rest. Vzz is the tensor's principal value of largest size. A coupling is the size of eQVzz/h, for the isotope's tabulated quadrupole moment Q (Stone, IAEA, INDC(NDS)-0833, 2021).", "Spin–orbit coupling is left out, which can move the gradients at and beside I. In our tests it moved some heavy elements' by next to nothing, and Bi's in Bi₂Se₃ by over half.", "The remaining notes are on the crystal's structure and ground state.", "The gap of a halide in r²SCAN+rVV10 is typically 25 to 35% too narrow, by our tests.", "With spin–orbit coupling a gap in r²SCAN+rVV10 is usually too narrow, so it needn't be nearer the real one than the gap without."], "caution": "Some of these results are doubtful; see the notes after them.", "values": {"sites": {"La": {"Vzz_1e21_V_per_m2": 6.14, "asymmetry": 0.95, "isotope": "139La", "quadrupole_coupling_size_MHz": 30.6, "highest_NQR_line_MHz": 5.92}, "I": {"Vzz_1e21_V_per_m2": -24.2, "asymmetry": 0.38, "isotope": "127I", "quadrupole_coupling_size_MHz": 402, "highest_NQR_line_MHz": 117}, "Br": {"Vzz_1e21_V_per_m2": -8.52, "asymmetry": 0.46, "Vzz_axis": "at 74° to its shortest bond (to La)", "isotope": "79Br", "quadrupole_coupling_size_MHz": 63.6, "highest_NQR_line_MHz": 32.9}}}, "structure": {"cell": {"a": 4.429, "b": 12.568, "c": 9.321}, "sites": [["La", "4c", 0, 0.2524, 0.25], ["I", "4c", 0, 0.5644, 0.25], ["Br", "8f", 0, 0.1497, 0.5633]], "relaxed_in": "r²SCAN+rVV10", "starting_structure": "a calculated one, made by putting other elements into a structure from the Materials Project or the Crystallography Open Database and relaxing it with the learned potential PET-OMat"}, "ground_state": {"method": "r²SCAN+rVV10", "program": "dft", "energy_above_hull_meV_per_atom": 12, "magnetic_order": "none"}, "notes_on_the_results": {"notes": ["By Löwdin's projections, Br's p orbital along the axis of Vzz holds 1.84 electrons, and the two across it 1.76 each on average. These counts move charge from anions to cations, so they compare only between sites with like neighbours, and to about 0.03 electron. In our tests an imbalance of under 0.2 electron followed the gradient poorly.", "Where the asymmetry is near 1, Vzz's sign and axis say little.", "The remaining notes are on the crystal's structure and ground state.", "The crystal's relaxation moved far from the starting structure.", "The crystal's strongest bonds, judged by their lengths, formed layers before its relaxation, and now form a three-dimensional network.", "Another structure of this formula, one from OQMD in space group P2_1/m, lies 11 meV per atom below the crystal."]}, "run_times": {"this_property": ["r²SCAN+rVV10 single point with electric field gradients (8 atoms, 144 k-points): 31 s on 4 vCPUs (Intel Xeon).", "r²SCAN+rVV10 single point (8 atoms, 144 k-points): 33 s on 4 vCPUs (Intel Xeon).", "Together these used 4.3 vCPU-minutes."]}}